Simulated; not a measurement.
{"material": "MoTe₂ on GeSe", "family": "stacked monolayers of unlike semiconductors", "design": {"first": "GeSe", "second": "MoTe2"}, "what": "The band offsets of one monolayer on another. The barrier for an electron is the second sheet's conduction edge less the first's, and for a hole the first's valence edge less the second's. Where a sheet's two faces are of different elements, the one named last faces the other sheet. A polar sheet's free structure may be given either way up. No sheet's stability was tested. Structures are Cartesian, in Å.", "method": "Each free sheet is relaxed in r²SCAN+rVV10 within its structure type, after a rough relaxation in PBEsol. Its band edges against the vacuum are HSE06's, with r²SCAN's shift by spin–orbit coupling. A slightly strained common cell, relaxed in r²SCAN+rVV10, adds the dipole that joining makes. It stands for a twisted or incommensurate stack, on which the spacing and binding depend. The sheets' mixing of states and screening of each other are left out, as are excitons, and an alloy is one ordered cell. All is in VASP, without spin polarisation.", "check_against_measurements": {"summary": "No barrier for electrons was scored against a measurement in this family. Five between dichalcogenides of Mo, W or Pt were missed by 0.07 eV on average (Baranowski 2017, Li 2021, Catanzaro 2023, Zhao 2024, Zhang 2025). The one that was found for another sheet, from MoS₂ into BN, is converted from two measurements for holes that disagree (Xing 2020, Huberich 2026), and the calculation is 1.3 eV under their mean. The barrier for holes failed its check, mostly through doubtful measurements that it missed by up to 2.8 eV, as from WSe₂ into SnS₂ (Zribi 2019). It was 0.4 to 0.5 eV too small into BN from three dichalcogenides (Ulstrup 2019, Sushko 2020, Magorrian 2022), and 0.4 too large from MoSe₂ into PbI₂ (Xiao 2020). From WS₂ into GaS it is 0.97 eV, against 0.58 for stoichiometric GaS and 0.92 for a sulphur-poor film (Lu 2021). The least change below is a guess from those misses. No binding energy was checked.", "properties": {"barrier for electrons": {"bar": "unchecked", "least_change_taken_as_resolved": "0.6 eV"}}, "failed": {"barrier for holes": "an error in a change of 1.12 eV, against a bar of 0.35 and 1.07 for predicting no change, mostly through three doubtful measurements among nine"}}, "caution": "Some of these results are doubtful; see the notes after them.", "first": {"name": "GeSe", "formula": "GeSe", "structure_type": "puckered, like black phosphorus", "edges_against_the_facing_vacuum_eV": {"r2SCAN": {"valence": -4.908, "conduction": -3.314}, "HSE06": {"valence": -5.065, "conduction": -3.193}, "HSE06_with_spin_orbit_shift": {"valence": -5.048, "conduction": -3.229}}, "edges_in_this_cell's_zone": ["0.55 Å⁻¹ from Γ", "0.65 Å⁻¹ from Γ"], "gap_eV": 1.819, "least_direct_gap_eV": 2.076, "vacuum_rise_from_far_to_facing_side_eV": -0.0, "before_relaxing": {"symbols": ["Ge", "Se", "Ge", "Se"], "cell": [[3.96, 0.0, 0.0], [0.0, 4.368, 0.0], [0.0, 0.0, 16.544]], "positions": [[0.0, 0.17472, 9.544], [1.98, 2.00928, 9.544], [1.98, 2.35872, 7.0], [0.0, -0.17472, 7.0]]}, "relaxed": {"symbols": ["Ge", "Se", "Ge", "Se"], "cell": [[3.786147, 0.0, 0.0], [0.0, 4.580577, 0.0], [0.0, 0.0, 16.58345]], "positions": [[0.0, 0.279277, 9.58345], [1.893074, 2.011011, 9.462981], [1.893074, 2.569566, 7.0], [0.0, 4.3013, 7.120468]]}}, "second": {"name": "MoTe2", "formula": "MoTe2", "structure_type": "trigonal prisms, like MoS₂", "edges_against_the_facing_vacuum_eV": {"r2SCAN": {"valence": -5.036, "conduction": -3.867}, "HSE06": {"valence": -5.216, "conduction": -3.713}, "HSE06_with_spin_orbit_shift": {"valence": -5.084, "conduction": -3.716}}, "edges_in_this_cell's_zone": ["K", "K"], "gap_eV": 1.367, "least_direct_gap_eV": 1.367, "vacuum_rise_from_far_to_facing_side_eV": 0.0, "before_relaxing": {"symbols": ["Te", "Mo", "Te"], "cell": [[3.5894, 0.0, 0.0], [-1.7947, 3.108512, 0.0], [0.0, 0.0, 17.58497]], "positions": [[0.0, 2.072341, 7.0], [0.0, 0.0, 8.792485], [0.0, 2.072341, 10.58497]]}, "relaxed": {"symbols": ["Te", "Mo", "Te"], "cell": [[3.542262, 0.0, 0.0], [-1.771131, 3.067689, 0.0], [0.0, 0.0, 17.591053]], "positions": [[-0.0, 2.045126, 7.0], [-0.0, 0.0, 8.795526], [-0.0, 2.045126, 10.591053]]}}, "alignment": "type II, with electrons in MoTe₂ and holes in GeSe, 1.25 eV apart", "barriers_from_first_into_second_eV": {"electron": -0.571, "hole": 0.12}, "stack": {"principal_strains": [[0.0167, -0.0147], [0.0153, -0.0159]], "spacing_A": 3.524, "rigid_binding_meV_per_A2": 20.21, "rise_of_second_sheet_by_the_dipole_eV": -0.084, "before_relaxing": {"symbols": ["Ge", "Se", "Ge", "Se", "Ge", "Se", "Ge", "Se", "Ge", "Se", "Ge", "Se", "Ge", "Se", "Ge", "Se", "Ge", "Se", "Ge", "Se", "Te", "Mo", "Te", "Te", "Mo", "Te", "Te", "Mo", "Te", "Te", "Mo", "Te", "Te", "Mo", "Te", "Te", "Mo", "Te", "Te", "Mo", "Te", "Te", "Mo", "Te"], "cell": [[6.039845, 0.0, 0.0], [0.086207, 14.382072, 0.0], [0.0, 0.0, 24.026503]], "positions": [[3.91277, 11.330283, 9.58345], [4.059717, 8.804618, 9.462981], [4.499514, 8.453868, 7.0], [1.039795, 8.804618, 7.120468], [1.479591, 8.453869, 9.58345], [1.626538, 5.928203, 9.462981], [2.066334, 5.577454, 7.0], [4.646461, 5.928203, 7.120468], [5.086257, 5.577454, 9.58345], [5.233203, 3.051789, 9.462981], [5.673, 2.701039, 7.0], [2.213282, 3.051789, 7.120468], [2.653077, 2.70104, 9.58345], [2.800024, 0.175374, 9.462981], [3.326027, 14.206697, 7.0], [5.819947, 0.175374, 7.120468], [0.306105, 14.206698, 9.58345], [0.453052, 11.681032, 9.462981], [0.892848, 11.330282, 7.0], [3.472975, 11.681032, 7.120468], [4.401219, 10.956554, 17.026503], [3.405354, 12.754313, 15.230977], [4.401219, 10.956554, 13.43545], [1.37052, 9.158795, 17.026503], [0.374655, 10.956554, 15.230977], [1.37052, 9.158795, 13.43545], [4.379667, 7.361036, 17.026503], [3.383802, 9.158795, 15.230977], [4.379667, 7.361036, 13.43545], [1.348968, 5.563277, 17.026503], [0.353103, 7.361036, 15.230977], [1.348968, 5.563277, 13.43545], [4.358115, 3.765518, 17.026503], [3.36225, 5.563277, 15.230977], [4.358115, 3.765518, 13.43545], [1.327417, 1.967759, 17.026503], [0.331552, 3.765518, 15.230977], [1.327417, 1.967759, 13.43545], [4.336563, 0.17, 17.026503], [3.340698, 1.967759, 15.230977], [4.336563, 0.17, 13.43545], [1.392072, 12.754313, 17.026503], [0.31, 0.17, 15.230977], [1.392072, 12.754313, 13.43545]]}, "relaxed": {"symbols": ["Ge", "Se", "Ge", "Se", "Ge", "Se", "Ge", "Se", "Ge", "Se", "Ge", "Se", "Ge", "Se", "Ge", "Se", "Ge", "Se", "Ge", "Se", "Te", "Mo", "Te", "Te", "Mo", "Te", "Te", "Mo", "Te", "Te", "Mo", "Te", "Te", "Mo", "Te", "Te", "Mo", "Te", "Te", "Mo", "Te", "Te", "Mo", "Te"], "cell": [[6.039845, 0.0, 0.0], [0.086207, 14.382072, 0.0], [0.0, 0.0, 23.750332]], "positions": [[3.922145, 11.357817, 9.621701], [4.039817, 8.801974, 9.503505], [4.508767, 8.471919, 7.026853], [1.014758, 8.795982, 7.125558], [1.484626, 8.466629, 9.598597], [1.625553, 5.909647, 9.457149], [2.082858, 5.593489, 7.0], [4.630308, 5.924411, 7.174302], [5.116448, 5.583063, 9.637194], [5.236685, 3.027189, 9.48787], [5.691217, 2.712997, 7.02185], [2.199124, 3.042054, 7.162942], [2.674416, 2.723096, 9.6336], [2.781174, 0.165398, 9.493981], [3.337253, 14.221043, 7.019167], [5.795176, 0.162623, 7.174301], [0.324224, 14.213413, 9.642834], [0.438384, 11.651978, 9.500006], [0.904136, 11.346394, 7.021505], [3.449288, 11.670659, 7.140855], [4.399106, 10.956966, 16.741291], [3.416174, 12.758258, 14.944662], [4.404237, 10.952555, 13.158612], [1.367896, 9.158177, 16.743364], [0.39139, 10.964043, 14.949874], [1.370739, 9.16039, 13.157671], [4.375876, 7.359254, 16.750332], [3.39855, 9.154022, 14.950179], [4.374111, 7.354305, 13.146138], [1.339751, 5.559394, 16.744312], [0.357375, 7.362396, 14.949468], [1.338844, 5.558061, 13.16146], [4.349654, 3.759665, 16.743023], [3.37098, 5.567319, 14.952723], [4.345308, 3.770278, 13.153574], [1.323324, 1.963953, 16.743419], [0.336434, 3.759374, 14.947574], [1.316037, 1.960903, 13.142358], [4.331188, 0.170038, 16.74097], [3.345379, 1.966974, 14.94156], [4.338082, 0.168186, 13.142883], [1.391661, 12.756342, 16.745845], [0.320263, 0.170449, 14.947673], [1.392299, 12.759392, 13.146533]]}}, "notes_on_the_results": {"warnings": ["One barrier is too near zero for this method to settle the type of alignment."]}, "run_times": ["r²SCAN+rVV10 relaxation of a free sheet in VASP, on 8×8 k-points (4 atoms): 1,366 s on 16 vCPUs (AMD EPYC).", "r²SCAN and HSE06 bands of a free sheet in VASP, on 12×10 k-points (4 atoms): 320 s on 16 vCPUs (AMD EPYC).", "r²SCAN bands of a free sheet with spin–orbit coupling in VASP, on 36×30 k-points (4 atoms): 1,749 s on 16 vCPUs (AMD EPYC).", "r²SCAN+rVV10 relaxation of a free sheet in VASP, on 9×9 k-points (3 atoms): 271 s on 16 vCPUs (Intel Xeon).", "r²SCAN and HSE06 bands of a free sheet in VASP, on 18×18 k-points (3 atoms): 262 s on 16 vCPUs (Intel Xeon).", "r²SCAN bands of a free sheet with spin–orbit coupling in VASP, on 36×36 k-points (3 atoms): 440 s on 16 vCPUs (Intel Xeon).", "r²SCAN+rVV10 search for the stack's spacing in VASP, on 4×2 k-points (44 atoms): 5,224 s on 16 vCPUs (Intel Xeon).", "r²SCAN+rVV10 relaxation of the stack in VASP, on 4×2 k-points (44 atoms): 2,493 s on 16 vCPUs (AMD EPYC).", "r²SCAN+rVV10 energy and dipole of the stack in VASP, on 4×2 k-points (44 atoms): 948 s on 16 vCPUs (Intel Xeon).", "r²SCAN+rVV10 energy and dipole of the stack's lower sheet in VASP, on 4×2 k-points (20 atoms): 320 s on 16 vCPUs (AMD EPYC).", "r²SCAN+rVV10 energy and dipole of the stack's upper sheet in VASP, on 4×2 k-points (24 atoms): 448 s on 16 vCPUs (AMD EPYC)."]}